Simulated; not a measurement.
{"formula": "SrCa2BN3", "space_group": "P4/mmm", "property": "elastic stiffness", "method": {"name": "r²SCAN, from the stresses under strains of about 1% with the atoms relaxed, at 0 K", "program": "dft", "known_error": "In our tests of r²SCAN on semiconductors and insulators without moments, the bulk modulus was typically 6% from the measured one (167 crystals), and the shear modulus 4%, mostly too high (57). The strained cells have tetrahedra with Blöchl's correction."}, "notes": ["The constants are the independent ones, in Voigt's notation, with x along a and y in the plane of a and b."], "caution": "Some of these results are doubtful; see the notes after them.", "values": {"bulk_modulus_GPa": null, "shear_modulus_GPa": null, "young_modulus_GPa": null, "poisson_ratio": null, "elastically_stable": null, "elastic_constants_GPa": {"C11": 155, "C12": 38.0, "C13": 38.7, "C33": 191, "C44": 0.2, "C66": 56.0}, "density_g_per_cm3": 3.31}, "structure": {"cell": {"a": 3.679, "c": 8.175}, "sites": [["Sr", "1a", 0, 0, 0], ["Ca", "2h", 0.5, 0.5, 0.2771], ["B", "1b", 0, 0, 0.5], ["N", "1c", 0.5, 0.5, 0], ["N", "2g", 0, 0, 0.3351]], "relaxed_in": "r²SCAN", "starting_structure": "a calculated one, made by putting other elements into a structure from the Materials Project or the Crystallography Open Database and relaxing it with the learned potential PET-OMat"}, "ground_state": {"method": "r²SCAN", "program": "dft", "energy_above_hull_meV_per_atom": 44, "magnetic_order": "none"}, "notes_on_the_results": {"notes": ["Hill's mean would give a bulk modulus of 80.9 GPa and a shear modulus of 18.7 GPa. Those may be far off, and don't count as results, since the strain ε₄ costs too little to tell whether the crystal is mechanically stable.", "The remaining notes are on the crystal's structure and ground state.", "In r²SCAN, a gap as narrow as this crystal's is often half the real one, or less."]}, "run_times": {"this_property": ["r²SCAN relaxation in a fixed cell for the elastic constants, 5 runs (7 atoms, 2,916 k-points): from 13 s (3 steps) to 34 s (5 steps) on 16 vCPUs (AMD EPYC), summing to 1.9 min.", "r²SCAN single point for the elastic constants (7 atoms, 2,916 k-points): 8 s on 16 vCPUs (AMD EPYC).", "Together these used 33 vCPU-minutes."]}}